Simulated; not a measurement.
{"material": "amorphous SiO₂/largely crystalline HfO₂ with an oxide layer of 50% Be and 50% V", "family": "dipole layers between amorphous silica and largely crystalline hafnia", "design": {"dopant": "V", "codopant": "Be", "share": 50}, "added_cations_1e14_per_cm2": {"Be": 3.63, "V": 3.63}, "method": "Learned potentials made this structure. NEP89 quenched the two films, and PET-MAD relaxed them, and then, with every mass set to 25 u, melted the middle of the stack at 5000 K, held it at 3200 K for 4.5 ps, cooled it to 1400 K in 9 ps and then to 100 K, and relaxed it. r²SCAN at 500 eV (PAW, Γ point, dipole correction) then relaxed it for up to 12 steps, towards 0.12 eV/Å. Atoms tagged 0 stayed where the potentials put them, and those tagged 2 moved as one body. The undoped stacks' and crystalline oxides' values were calculated beforehand in the DFT code, with the same PAW files. A threshold shift is the vacuum step of a blank, which is the same stack with a layer of HfO₂, less this stack's.", "check_against_measurements": "This method missed its check: for six elements, differences between mean shifts were 0.32 V off, where 0.25 was allowed and predicting no change gives 0.44. That supports a large change's direction, and not its size. The other quantities are unchecked. No measured shift was compared for Be. No measured shift was compared for V.", "limits": "There is no silicon channel, gate metal or fixed charge, and the layer was put at the interface by hand. The potentials have no explicit long-range electrostatics. PET-MAD's energies favour large dipoles more than r²SCAN's do, so it probably exaggerates differences between layers. The slab's free faces can set its gap. The melt's height is fixed by an assumed volume for each oxide, which the added thickness mostly repeats.", "note": "This is one small glass. Its step scatters from glass to glass by 0.6 to 1.2 V, depending on the layer, so only the mean of many is a prediction. A state's shares are as the DFT code divides it among the atoms, and another division would give other shares.", "zero_of_the_shifts": "The blank only adds HfO₂ to HfO₂, which should shift nothing, yet its vacuum step lies 0.26 ± 0.05 V from that of the stack with no layer, for an unknown cause. So the zero of these shifts is unsure by about that much, and those from the blank were mostly more negative than the measured ones.", "threshold_shift_of_all_cells_V": {"mean": 0.004, "standard_error": 0.084, "cells": 123, "mean_from_the_stack_with_no_layer": 0.261}, "r2SCAN": {"vacuum_step_hafnia_less_silica_eV": -2.007, "slab_gap_eV": 2.629, "highest_filled_state_shares": {"O": 0.95, "Si": 0.0, "Hf": 0.03, "Be": 0.0, "V": 0.02}, "lowest_empty_state_shares": {"O": 0.29, "Si": 0.0, "Hf": 0.04, "Be": 0.01, "V": 0.67}, "threshold_shift_V": 0.778, "largest_force_left_eV_per_angstrom": 0.111, "dopants": {"Be": {"effective_coordination_number": 3.19, "oxygen_bond_angstrom": 1.563, "share_of_its_oxygens_on_Si": 0.18, "share_of_its_oxygens_on_Hf": 0.73}, "V": {"effective_coordination_number": 3.72, "oxygen_bond_angstrom": 1.697, "share_of_its_oxygens_on_Si": 0.13, "share_of_its_oxygens_on_Hf": 0.6}}, "Si_O_Si_bridges": 46, "oxygens_on_one_Si": 4, "O_O_bonds": 0}, "structure_from_the_learned_potentials": {"cell_angstrom": [10.5, 10.5, 29.0], "elements": "O Si O O Si Si O O O O O Si O Si O Si O O Si O O O O Si Si O Si O Si O Si O O O Si Si O O Si O O O Si O Si O Si Si Si O O O Si Si O O O Si O O O O O O O Si O O O O O O O O O Hf Hf O O O O O O O O Hf O O O O O O O Hf O O O O O O Hf Hf O O O O Hf O Hf Hf O O O Hf Hf O O O O Hf O O O Hf O Hf O O O Hf Hf Hf O Hf O Hf O Hf Hf Hf Hf O O Hf O Be O O Be V V O O O Be V O O O O O O V Be O O", "tags": "1000001100100110001011011011110010101011100100010011000011100010000010102122111222221221122212122111122111111221111212211121222222222211112211111111111111111111111111", "positions_angstrom": [[8.944, 9.346, 9.76], [5.124, 1.172, 6.333], [5.323, 3.706, 8.671], [8.865, 1.651, 6.036], [7.66, 2.62, 6.555], [10.136, 1.412, 7.006], [7.753, 1.43, 12.485], [3.318, 0.239, 10.798], [8.237, 4.099, 6.302], [4.528, 6.225, 8.677], [7.957, 4.355, 16.531], [8.641, 9.618, 8.163], [7.549, 8.554, 5.311], [3.516, 1.098, 12.178], [3.236, 2.661, 11.894], [0.167, 6.698, 8.697], [8.772, 8.165, 7.461], [3.753, 8.69, 9.138], [2.68, 9.894, 9.552], [9.89, 0.076, 7.884], [9.885, 4.334, 10.216], [3.874, 9.297, 14.898], [0.75, 8.021, 7.901], [9.069, 7.398, 12.769], [10.277, 8.783, 10.548], [2.434, 0.303, 8.197], [6.363, 8.315, 11.44], [7.594, 7.516, 12.125], [2.304, 3.598, 10.986], [3.272, 4.462, 10.052], [5.025, 7.752, 8.721], [9.002, 6.321, 5.492], [6.15, 1.803, 10.389], [10.246, 2.674, 8.034], [9.292, 1.8, 12.089], [6.013, 2.256, 8.868], [9.976, 8.617, 12.145], [3.163, 4.462, 7.274], [10.302, 2.853, 9.641], [1.349, 4.536, 11.911], [6.672, 9.885, 11.334], [3.552, 1.296, 5.953], [1.809, 5.321, 6.971], [5.079, 0.987, 12.637], [9.44, 5.14, 6.521], [1.423, 5.681, 8.524], [2.34, 0.419, 6.587], [10.218, 4.59, 11.813], [8.935, 7.883, 5.852], [7.305, 10.165, 7.438], [1.218, 9.445, 10.188], [3.528, 7.176, 17.571], [4.047, 4.688, 8.666], [1.264, 8.144, 6.352], [5.156, 1.198, 7.971], [0.493, 4.634, 6.251], [6.136, 7.836, 9.9], [6.427, 0.918, 11.726], [9.377, 1.786, 10.437], [9.471, 5.82, 7.998], [0.996, 1.225, 6.181], [10.416, 8.448, 5.448], [9.659, 5.937, 12.457], [2.024, 6.709, 6.105], [6.22, 2.295, 5.843], [6.49, 9.203, 6.39], [7.465, 2.416, 8.159], [5.609, 8.139, 7.246], [10.344, 7.193, 10.158], [2.268, 9.375, 6.064], [1.36, 2.641, 10.068], [5.518, 10.246, 5.655], [4.445, 5.048, 23.639], [5.38, 10.082, 18.017], [6.93, 10.297, 21.871], [8.405, 3.298, 23.258], [9.774, 6.712, 19.421], [6.204, 6.864, 18.337], [0.679, 0.302, 15.102], [1.68, 3.294, 21.872], [4.447, 8.546, 23.636], [6.927, 3.298, 21.876], [9.652, 3.306, 21.671], [4.448, 1.547, 23.636], [10.112, 2.983, 17.852], [5.815, 5.048, 22.166], [4.405, 10.299, 21.679], [1.032, 6.469, 18.371], [8.124, 8.955, 16.643], [1.68, 6.794, 21.875], [2.005, 1.542, 23.686], [9.7, 1.55, 23.624], [7.567, 2.953, 18.81], [0.566, 5.045, 22.158], [3.768, 6.6, 14.55], [7.259, 8.549, 23.687], [2.004, 5.042, 23.688], [7.793, 1.628, 16.506], [4.905, 1.372, 16.306], [5.458, 1.437, 19.973], [1.413, 1.742, 18.262], [0.569, 8.543, 22.155], [4.401, 6.8, 21.68], [5.149, 3.294, 18.114], [5.55, 5.01, 20.012], [0.027, 1.568, 19.998], [6.247, 1.512, 17.914], [3.087, 5.38, 19.742], [6.888, 8.768, 18.396], [0.57, 1.544, 22.154], [7.26, 1.546, 23.686], [5.05, 8.093, 12.377], [5.628, 8.627, 20.09], [9.532, 10.215, 19.514], [3.885, 3.435, 19.629], [2.005, 8.546, 23.686], [3.117, 8.504, 19.712], [6.929, 6.797, 21.876], [1.682, 10.295, 21.869], [1.871, 8.277, 18.154], [8.504, 8.347, 19.516], [9.968, 2.758, 15.249], [9.698, 5.05, 23.632], [9.296, 3.457, 19.634], [9.7, 8.546, 23.627], [8.406, 6.796, 23.259], [4.4, 3.303, 21.681], [9.652, 6.798, 21.67], [7.258, 5.047, 23.689], [3.15, 3.293, 23.265], [8.406, 10.296, 23.256], [5.817, 1.547, 22.164], [9.656, 10.298, 21.67], [3.152, 10.294, 23.262], [0.456, 8.626, 19.787], [6.627, 4.802, 18.139], [2.925, 1.461, 19.606], [4.479, 6.845, 19.544], [3.152, 6.793, 23.265], [5.818, 8.548, 22.164], [4.134, 10.316, 19.591], [8.359, 5.267, 19.364], [0.3, 4.945, 20.079], [3.325, 0.528, 15.752], [0.377, 8.526, 16.498], [0.261, 10.087, 16.373], [9.543, 3.338, 12.575], [9.152, 6.654, 17.266], [1.662, 5.098, 19.071], [9.257, 7.84, 16.126], [3.861, 5.942, 16.216], [10.438, 0.857, 12.644], [1.939, 2.02, 16.318], [7.749, 0.19, 18.837], [1.012, 0.432, 13.57], [4.746, 8.005, 14.161], [2.632, 10.227, 17.579], [6.115, 7.858, 14.956], [2.588, 0.685, 13.471], [2.033, 3.581, 18.689], [5.376, 5.282, 16.534], [9.097, 7.521, 14.401], [8.862, 2.935, 16.514], [0.677, 1.847, 15.461], [10.488, 0.197, 17.772], [2.757, 4.816, 16.32]]}, "structure_after_r2SCAN": {"cell_angstrom": [10.5, 10.5, 29.0], "elements": "O Si O O Si Si O O O O O Si O Si O Si O O Si O O O O Si Si O Si O Si O Si O O O Si Si O O Si O O O Si O Si O Si Si Si O O O Si Si O O O Si O O O O O O O Si O O O O O O O O O Hf Hf O O O O O O O O Hf O O O O O O O Hf O O O O O O Hf Hf O O O O Hf O Hf Hf O O O Hf Hf O O O O Hf O O O Hf O Hf O O O Hf Hf Hf O Hf O Hf O Hf Hf Hf Hf O O Hf O Be O O Be V V O O O Be V O O O O O O V Be O O", "tags": "1000001100100110001011011011110010101011100100010011000011100010000010102122111222221221122212122111122111111221111212211121222222222211112211111111111111111111111111", "positions_angstrom": [[8.946, 9.354, 9.76], [5.124, 1.172, 6.333], [5.323, 3.706, 8.671], [8.865, 1.651, 6.036], [7.66, 2.62, 6.555], [10.136, 1.412, 7.006], [7.752, 1.447, 12.488], [3.351, 0.248, 10.762], [8.237, 4.099, 6.302], [4.528, 6.225, 8.677], [7.886, 4.218, 16.324], [8.641, 9.618, 8.163], [7.549, 8.554, 5.311], [3.522, 1.078, 12.149], [3.201, 2.639, 11.925], [0.167, 6.698, 8.697], [8.772, 8.165, 7.461], [3.753, 8.69, 9.138], [2.689, 9.894, 9.54], [9.89, 0.076, 7.884], [9.902, 4.344, 10.184], [3.854, 9.16, 14.829], [0.75, 8.021, 7.901], [9.058, 7.391, 12.681], [10.288, 8.801, 10.53], [2.434, 0.303, 8.197], [6.374, 8.341, 11.385], [7.592, 7.505, 12.037], [2.299, 3.58, 10.986], [3.274, 4.426, 10.046], [5.025, 7.752, 8.721], [9.002, 6.321, 5.492], [6.14, 1.815, 10.394], [10.246, 2.674, 8.034], [9.28, 1.818, 12.051], [6.013, 2.256, 8.868], [9.976, 8.632, 12.128], [3.163, 4.462, 7.274], [10.298, 2.853, 9.631], [1.356, 4.548, 11.891], [6.697, 9.906, 11.321], [3.552, 1.296, 5.953], [1.809, 5.321, 6.971], [5.077, 0.982, 12.636], [9.44, 5.14, 6.521], [1.423, 5.681, 8.524], [2.34, 0.419, 6.587], [10.229, 4.593, 11.776], [8.935, 7.883, 5.852], [7.305, 10.165, 7.438], [1.234, 9.454, 10.191], [3.458, 7.041, 17.374], [4.047, 4.688, 8.666], [1.264, 8.144, 6.352], [5.156, 1.198, 7.971], [0.493, 4.634, 6.251], [6.166, 7.865, 9.854], [6.428, 0.931, 11.727], [9.33, 1.81, 10.403], [9.471, 5.82, 7.998], [0.996, 1.225, 6.181], [10.416, 8.448, 5.448], [9.667, 5.941, 12.399], [2.024, 6.709, 6.105], [6.22, 2.295, 5.843], [6.49, 9.203, 6.39], [7.465, 2.416, 8.159], [5.609, 8.139, 7.246], [10.352, 7.21, 10.151], [2.268, 9.375, 6.064], [1.345, 2.62, 10.083], [5.518, 10.246, 5.655], [4.371, 4.912, 23.447], [5.337, 9.954, 17.823], [6.855, 10.161, 21.679], [8.33, 3.162, 23.066], [9.709, 6.576, 19.229], [6.147, 6.738, 18.15], [0.593, 0.139, 14.941], [1.605, 3.158, 21.68], [4.373, 8.41, 23.444], [6.852, 3.162, 21.684], [9.578, 3.17, 21.479], [4.373, 1.411, 23.444], [10.056, 2.85, 17.666], [5.74, 4.912, 21.974], [4.33, 10.163, 21.487], [0.973, 6.342, 18.191], [8.096, 8.882, 16.507], [1.605, 6.658, 21.683], [1.931, 1.406, 23.494], [9.625, 1.413, 23.432], [7.523, 2.832, 18.599], [0.492, 4.909, 21.966], [3.732, 6.474, 14.355], [7.185, 8.412, 23.495], [1.93, 4.906, 23.496], [7.759, 1.466, 16.332], [4.863, 1.28, 16.14], [5.406, 1.307, 19.782], [1.364, 1.62, 18.096], [0.495, 8.407, 21.963], [4.327, 6.664, 21.488], [5.106, 3.17, 17.931], [5.49, 4.879, 19.82], [-0.03, 1.441, 19.819], [6.212, 1.385, 17.73], [3.031, 5.254, 19.544], [6.835, 8.637, 18.217], [0.495, 1.408, 21.963], [7.186, 1.41, 23.494], [5.045, 8.114, 12.296], [5.567, 8.502, 19.897], [9.473, 10.083, 19.333], [3.838, 3.309, 19.436], [1.931, 8.409, 23.494], [3.068, 8.367, 19.541], [6.854, 6.661, 21.684], [1.608, 10.159, 21.678], [1.817, 8.15, 17.996], [8.45, 8.217, 19.336], [9.906, 2.604, 15.083], [9.624, 4.914, 23.44], [9.238, 3.328, 19.442], [9.625, 8.41, 23.435], [8.331, 6.66, 23.067], [4.325, 3.167, 21.489], [9.578, 6.662, 21.478], [7.183, 4.911, 23.497], [3.076, 3.157, 23.073], [8.331, 10.16, 23.064], [5.742, 1.411, 21.972], [9.581, 10.162, 21.478], [3.078, 10.157, 23.07], [0.398, 8.491, 19.615], [6.572, 4.684, 17.926], [2.877, 1.337, 19.438], [4.418, 6.712, 19.346], [3.077, 6.657, 23.073], [5.743, 8.412, 21.972], [4.08, 10.185, 19.393], [8.303, 5.133, 19.177], [0.248, 4.804, 19.886], [3.297, 0.418, 15.602], [0.327, 8.393, 16.36], [0.201, 9.95, 16.221], [9.537, 3.352, 12.534], [9.064, 6.52, 17.116], [1.603, 4.97, 18.88], [9.203, 7.737, 16.009], [3.773, 5.804, 16.014], [10.458, 0.876, 12.538], [1.864, 1.868, 16.145], [7.688, 0.061, 18.698], [0.987, 0.32, 13.442], [4.726, 7.897, 14.048], [2.598, 10.1, 17.437], [6.094, 7.709, 14.838], [2.572, 0.58, 13.4], [1.985, 3.456, 18.494], [5.289, 5.156, 16.352], [9.029, 7.469, 14.305], [8.798, 2.798, 16.338], [0.608, 1.688, 15.288], [10.442, 0.065, 17.608], [2.65, 4.693, 16.095]]}, "run_times": ["melt and quench of 2 cells with the learned potential PET-MAD, 64 runs (166 atoms): 1,975 to 5,824 s each on 4 vCPUs (AMD EPYC, Intel Xeon).", "r²SCAN relaxation, 127 runs (166 atoms): 112 to 1,187 s each on 16 vCPUs (AMD EPYC, Intel Xeon).", "HSE06 single point, 4 runs (166 atoms): 580 to 856 s each on 16 vCPUs (AMD EPYC, Intel Xeon)."]}